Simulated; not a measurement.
{"title": "The residual resistivity of Ta (bcc) with C between the sites, 12.0 for each 100 of all its sites", "composition, at.%": {"Ta": 89.3, "C": 10.7}, "the perfect crystal": "Ta (bcc), Im-3m (229)", "series": ["The residual resistivity of Ta (bcc) with C between the sites", "The residual resistivity of Ta (bcc) with defects, about 12 for each 100 of all the crystal's sites", "The residual resistivity of conductors with C between the sites, about 12 for each 100 of all the crystal's sites"], "method": "The Kubo–Greenwood formula, summed by our own script on the levels and velocities of plane-wave PAW DFT in VASP 6.6.1, in r²SCAN, PBEsol and LDA, all on structures that PBEsol relaxed at 520 eV on 2×2×2 k-points. Each method has one self-consistent run on each cell, on 8 other inequivalent k-points, at 400 eV, with a Gaussian smearing of 0.1 eV and the PBE PAW datasets C and Ta. The runs have no spin, and no moments were tried. A periodic cell conducts perfectly by itself, so each one's conductivity, as a mean over directions, was summed with an added scattering rate η of 0.1 to 0.5 eV (a Lorentzian's half width), and fitted to 1/(ρ + aη) + cη. The result is the cells' mean ρ, and the extrapolation is our own. The atoms are at rest, so it leaves out phonons, as well as grain boundaries, surfaces, spin–orbit coupling and localisation beyond the cell.", "structures found by": "Three supercells of different shapes each had 200 Ta sites. In each, 24 C atoms were put at random, but at least 2.45 Å apart, on images of one place. That place is the lowest that the learned potential PET-MAD found for a lone one, by relaxing it from 3 holes and points between neighbours. Each cell was shaken and relaxed on PET-MAD, and PBEsol then relaxed its atoms and its cell. The disorder is frozen in, and wasn't annealed. We didn't calculate whether the crystal would hold so much, or would hold it in this form, so a real film may instead have other defects, clusters or a second phase.", "our tests": "We compared about 680 of our results with about 3 defects for each 100 sites, in PBEsol, with the dilute limit by another method and program, which they needn't match exactly. In hosts with ample carriers, about 530 defects with no spin gave a median of 0.99 times that limit, with four fifths between 0.78 and 1.22 times, and all between 0.3 and 2.5. Another 70 weak scatterers, whose limit is under 5 µΩ·cm, gave 0.8 to 2.3 times, and 34 that were run with spin 0.2 to 1.9. In semimetals and other hosts with few carriers, 46 gave 0.1 to 3.3 times. That leaves out the cases that we call unresolved and ten whose guests lay in another place, and no larger amount was compared. The functionals share these errors, so their spread is no bound on them.", "lab check": "This method narrowly passed its lab check on crystals. r²SCAN (or PBEsol, for three with moments) was off by a factor of 1.32 on average, where our limit for passing is 1.35, against the measured residual resistivities of 21 crystals with 2 to 26% of vacancies or solutes. It gave 0.6 to 1.3 times the measured value, but 3.5 times for one nitride whose perfect crystal is unstable. It put in the right order all ten pairs that differ only in amount, and whose measured values differ by over 20%. None had interstitials or exchanged atoms, and none was of NiAl, TiN, Ru, Mo, Rh or Ir.", "results": {"r²SCAN": {"the residual resistivity, in µΩ·cm": 65.7, "the same from each cell alone, µΩ·cm": [67.5, 67.8, 61.8], "the same from η of 0.2 to 0.6 eV, µΩ·cm": 66.3, "the same for the perfect crystal, which should give zero, µΩ·cm": 0.0, "states at the Fermi level, per eV and atom": 0.86, "the perfect crystal's states there": 1.2}, "PBEsol": {"the residual resistivity, in µΩ·cm": 61.5, "the same from each cell alone, µΩ·cm": [62.4, 63.9, 58.1], "the same from η of 0.2 to 0.6 eV, µΩ·cm": 62.2, "the same for the perfect crystal, which should give zero, µΩ·cm": 0.0, "states at the Fermi level, per eV and atom": 0.91, "the perfect crystal's states there": 1.3}, "LDA": {"the residual resistivity, in µΩ·cm": 59.5, "the same from each cell alone, µΩ·cm": [60.1, 62.2, 56.2], "the same from η of 0.2 to 0.6 eV, µΩ·cm": 60.3, "the same for the perfect crystal, which should give zero, µΩ·cm": 0.0, "states at the Fermi level, per eV and atom": 0.92, "the perfect crystal's states there": 1.3}}, "the methods' range, as % of their mean": 10, "the resistivity over the number of defects for each 100 of all the sites, µΩ·cm": {"r²SCAN": 5.5, "PBEsol": 5.1, "LDA": 5.0}, "each element's rough share of the states at the Fermi level within the atoms' spheres, in r²SCAN, %": {"Ta": 100, "C": 0}, "the relaxed cells, in PBEsol": {"density, g/cm³": 16.4, "the perfect crystal's density, g/cm³": 17.1, "swelling over the perfect crystal with as many sites, % by volume (unsure by 0.5 points or more)": 5.6, "a guest's mean number of host atoms within 1.25 times its distance from the second nearest": {"Ta": 6.0}, "the largest principal strain of any cell against the perfect crystal, at equal volumes, % (unsure by up to 2 points)": 2.5, "rms move of the atoms from their sites, Å": 0.24, "shortest and typical distance from an atom of the first element to the nearest of the second, Å": {"C–C": [2.82, 3.72], "C–Ta": [1.96, 2.04], "Ta–Ta": [2.52, 2.76]}}, "the first cell": {"vectors, Å": [[-3.259, -6.699, -13.478], [3.283, -13.474, 6.771], [-14.672, -1.671, 5.054]], "atoms, Å": [["C", -3.34, -6.87, -11.71], ["C", 1.63, -11.89, 3.32], ["C", -14.63, -10.03, -1.71], ["C", -13.04, -8.36, -6.75], ["C", -11.49, -9.98, 5.05], ["C", -12.97, -18.56, 0.1], ["C", -8.07, -6.82, -1.7], ["C", -9.84, -16.75, -1.65], ["C", -8.12, -15.05, 0.32], ["C", -11.42, -13.45, -5.18], ["C", -9.72, -4.98, -3.33], ["C", -11.45, -13.4, 1.81], ["C", -0.09, -15.09, 1.71], ["C", -1.69, -13.41, -1.67], ["C", -12.97, -18.49, 5.05], ["C", -6.49, -10.02, 1.66], ["C", -4.81, -11.68, 3.48], ["C", 0.0, -6.64, -1.72], ["C", -3.3, -6.75, 1.67], ["C", -6.44, -15.11, 6.94], ["C", -9.82, -13.48, -1.71], ["C", -14.74, -16.82, -1.64], ["C", -3.14, -16.89, -5.03], ["C", -8.1, -15.14, -3.69], ["Ta", -9.76, -20.09, -3.27], ["Ta", -7.94, -18.49, -4.97], ["Ta", -6.22, -16.8, -6.76], ["Ta", -6.47, -20.16, -3.29], ["Ta", -4.73, -18.47, -4.99], ["Ta", -3.21, -16.85, -7.07], ["Ta", -1.52, -15.15, -8.39], ["Ta", -1.63, -18.65, -4.98], ["Ta", -14.72, -15.12, -5.05], ["Ta", -12.99, -13.38, -6.66], ["Ta", -14.48, -18.85, -1.49], ["Ta", -13.17, -16.85, -3.25], ["Ta", -11.57, -15.49, -5.14], ["Ta", -9.88, -13.4, -6.8], ["Ta", -8.17, -11.68, -8.44], ["Ta", -6.55, -10.07, -10.07], ["Ta", -4.86, -8.42, -11.76], ["Ta", -13.06, -20.63, 0.16], ["Ta", -11.4, -18.33, -1.57], ["Ta", -9.66, -16.76, -3.72], ["Ta", -8.04, -15.17, -5.69], ["Ta", -6.4, -13.36, -6.82], ["Ta", -4.83, -11.69, -8.35], ["Ta", -3.3, -10.07, -10.03], ["Ta", -8.17, -18.29, -1.66], ["Ta", -6.53, -16.72, -3.38], ["Ta", -4.72, -15.24, -5.08], ["Ta", -3.2, -13.47, -6.71], ["Ta", -1.68, -11.77, -8.46], ["Ta", -5.0, -18.56, -1.53], ["Ta", -3.38, -16.94, -3.0], ["Ta", -1.62, -15.28, -5.06], ["Ta", 0.05, -16.94, -3.36], ["Ta", -16.37, -10.11, -6.66], ["Ta", -14.58, -8.43, -8.38], ["Ta", -14.7, -11.78, -4.99], ["Ta", -13.09, -10.41, -6.8], ["Ta", -11.47, -8.33, -8.38], ["Ta", -14.69, -14.79, -1.7], ["Ta", -12.92, -13.45, -3.52], ["Ta", -11.36, -11.4, -5.07], ["Ta", -9.75, -10.02, -6.85], ["Ta", -8.2, -8.36, -8.42], ["Ta", -6.57, -6.77, -10.02], ["Ta", -13.21, -16.54, -0.05], ["Ta", -11.35, -15.13, -1.7], ["Ta", -9.75, -13.62, -3.81], ["Ta", -8.11, -11.76, -5.18], ["Ta", -6.51, -10.07, -6.73], ["Ta", -4.95, -8.43, -8.31], ["Ta", -3.31, -6.79, -9.66], ["Ta", -11.46, -18.46, 1.71], ["Ta", -9.63, -16.68, 0.42], ["Ta", -8.37, -15.09, -1.68], ["Ta", -6.55, -13.55, -3.52], ["Ta", -4.82, -11.8, -5.11], ["Ta", -3.23, -10.09, -6.71], ["Ta", -16.2, -10.1, -3.25], ["Ta", -7.96, -18.47, 1.9], ["Ta", -6.58, -16.65, 0.18], ["Ta", -5.01, -15.1, -1.64], ["Ta", -3.22, -13.48, -3.3], ["Ta", -1.65, -11.76, -4.98], ["Ta", -3.45, -16.87, 0.07], ["Ta", -1.7, -15.46, -1.65], ["Ta", -0.13, -13.43, -3.22], ["Ta", -0.33, -16.74, 0.24], ["Ta", -14.53, -8.41, -5.09], ["Ta", -9.72, -19.79, 0.04], ["Ta", -14.61, -12.05, -1.68], ["Ta", -13.09, -10.04, -3.3], ["Ta", -11.45, -8.4, -5.21], ["Ta", -9.8, -6.67, -6.7], ["Ta", -12.93, -13.44, 0.17], ["Ta", -11.33, -11.89, -1.71], ["Ta", -9.76, -10.16, -3.43], ["Ta", -8.12, -8.47, -5.12], ["Ta", -6.58, -6.74, -6.67], ["Ta", -5.01, -5.1, -8.29], ["Ta", -13.11, -16.93, 3.51], ["Ta", -11.48, -15.45, 1.88], ["Ta", -9.79, -13.52, 0.4], ["Ta", -8.21, -11.96, -1.77], ["Ta", -6.43, -10.22, -3.51], ["Ta", -4.86, -8.4, -5.08], ["Ta", -3.3, -6.67, -6.68], ["Ta", -9.65, -16.8, 3.51], ["Ta", -8.1, -14.92, 2.33], ["Ta", -6.61, -13.45, 0.03], ["Ta", -4.85, -11.8, -1.82], ["Ta", -3.25, -10.04, -3.5], ["Ta", -1.56, -8.37, -5.2], ["Ta", -6.38, -16.38, 3.56], ["Ta", -4.93, -14.94, 1.75], ["Ta", -3.3, -13.37, -0.15], ["Ta", -1.62, -11.35, -1.73], ["Ta", -14.62, -11.64, 1.61], ["Ta", -2.13, -15.03, 1.74], ["Ta", -0.2, -13.61, -0.02], ["Ta", -12.71, -16.93, 6.61], ["Ta", -16.33, -6.58, -3.28], ["Ta", -14.6, -7.99, -1.73], ["Ta", -12.86, -6.73, -3.46], ["Ta", -13.05, -10.06, -0.17], ["Ta", -11.36, -8.47, -1.7], ["Ta", -9.62, -7.02, -3.28], ["Ta", -8.2, -5.01, -4.94], ["Ta", -13.06, -13.45, 3.3], ["Ta", -11.42, -11.35, 1.74], ["Ta", -9.77, -10.15, -0.01], ["Ta", -8.13, -8.88, -1.78], ["Ta", -6.55, -6.77, -3.34], ["Ta", -5.04, -5.05, -5.0], ["Ta", -11.29, -15.16, 5.03], ["Ta", -9.88, -13.36, 3.42], ["Ta", -8.06, -11.63, 1.75], ["Ta", -6.45, -10.17, -0.4], ["Ta", -4.84, -8.42, -1.87], ["Ta", -3.27, -6.65, -3.45], ["Ta", -1.67, -4.86, -5.13], ["Ta", -9.66, -16.82, 6.85], ["Ta", -8.02, -15.05, 5.36], ["Ta", -6.39, -13.22, 3.62], ["Ta", -4.98, -11.59, 1.44], ["Ta", -3.25, -9.96, -0.08], ["Ta", -1.51, -8.27, -1.81], ["Ta", -4.87, -15.03, 5.39], ["Ta", -3.32, -13.3, 3.49], ["Ta", -1.68, -11.7, 1.62], ["Ta", -0.02, -9.96, 0.0], ["Ta", -1.65, -15.14, 5.1], ["Ta", 0.05, -13.48, 3.23], ["Ta", -13.13, -13.58, 6.34], ["Ta", -14.19, -5.07, -1.74], ["Ta", -14.64, -8.3, 1.28], ["Ta", -12.83, -6.7, 0.01], ["Ta", -11.24, -5.05, -1.72], ["Ta", -13.07, -9.85, 3.49], ["Ta", -11.34, -8.35, 1.67], ["Ta", -9.62, -6.81, -0.09], ["Ta", -8.16, -4.78, -1.77], ["Ta", -6.55, -3.25, -3.3], ["Ta", -11.45, -12.03, 5.04], ["Ta", -9.84, -9.98, 3.51], ["Ta", -8.03, -8.51, 1.65], ["Ta", -6.52, -6.79, -0.16], ["Ta", -4.92, -4.97, -1.75], ["Ta", -3.33, -3.22, -3.47], ["Ta", -11.43, -15.12, 8.44], ["Ta", -9.77, -13.48, 6.82], ["Ta", -8.23, -11.73, 5.15], ["Ta", -6.4, -10.15, 3.69], ["Ta", -4.87, -8.4, 1.65], ["Ta", -3.28, -6.69, -0.39], ["Ta", -1.56, -5.05, -1.8], ["Ta", -8.05, -15.14, 8.49], ["Ta", -6.53, -13.07, 6.98], ["Ta", -4.7, -11.69, 5.53], ["Ta", -3.23, -10.11, 3.38], ["Ta", -1.72, -8.32, 1.73], ["Ta", -0.02, -6.64, 0.35], ["Ta", -3.13, -13.5, 6.9], ["Ta", -1.57, -11.87, 5.03], ["Ta", 0.08, -10.25, 3.33], ["Ta", -0.01, -13.61, 6.79], ["Ta", 1.64, -11.96, 5.36], ["Ta", -14.6, -5.04, 1.66], ["Ta", -13.13, -6.7, 3.33], ["Ta", -11.37, -5.12, 1.74], ["Ta", -9.71, -3.69, 0.16], ["Ta", -13.0, -10.12, 6.71], ["Ta", -11.45, -7.96, 5.1], ["Ta", -9.71, -6.71, 3.32], ["Ta", -8.01, -5.15, 1.72], ["Ta", -6.45, -3.34, 0.08], ["Ta", -11.52, -11.95, 8.43], ["Ta", -9.95, -10.13, 6.65], ["Ta", -8.22, -8.36, 5.04], ["Ta", -6.49, -6.75, 3.37], ["Ta", -4.82, -5.13, 1.66], ["Ta", -3.29, -3.38, -0.06], ["Ta", -1.68, -1.77, -1.76], ["Ta", -9.71, -13.54, 10.13], ["Ta", -8.3, -11.78, 8.54], ["Ta", -6.65, -10.11, 6.67], ["Ta", -4.84, -8.39, 5.02], ["Ta", -3.22, -6.72, 3.72], ["Ta", -1.77, -5.08, 1.75], ["Ta", -0.06, -3.37, 0.0], ["Ta", -1.51, -8.41, 5.01], ["Ta", 0.0, -6.73, 3.4], ["Ta", -12.98, -3.46, 3.31], ["Ta", -13.09, -6.59, 6.86], ["Ta", -11.46, -5.06, 5.02], ["Ta", -9.73, -3.41, 3.39], ["Ta", -8.17, -1.65, 1.77], ["Ta", -8.1, -5.07, 4.97], ["Ta", -6.49, -3.36, 3.36], ["Ta", -4.87, -1.71, 1.73], ["Ta", -14.62, -1.86, 4.75]]}, "run_times": ["relaxations with the learned potential PET-MAD, and not DFT, 5 runs (55 to 224 atoms): 27 to 104 s each on 4 vCPUs (AMD EPYC).", "PBEsol relaxation, in VASP, 5 runs (200 to 224 atoms): 633 to 8,197 s each on 32 vCPUs (AMD EPYC, Intel Xeon).", "r²SCAN single point with optical matrix elements, in VASP, 6 runs (200 to 224 atoms): 2,791 to 4,379 s each on 32 vCPUs (AMD EPYC).", "PBEsol single point with optical matrix elements, in VASP, 6 runs (200 to 224 atoms): 971 to 3,122 s each on 32 vCPUs (AMD EPYC, Intel Xeon).", "LDA single point with optical matrix elements, in VASP, 6 runs (200 to 224 atoms): 1,399 to 3,677 s each on 32 vCPUs (AMD EPYC)."]}